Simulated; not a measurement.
{"formula": "Sc2(CN2)3", "space_group": "C2/m", "property": "Seebeck coefficient against doping and temperature", "of": {"carriers": "holes"}, "method": {"name": "Boltzmann equation at a constant relaxation time, on r²SCAN's bands with spin–orbit coupling", "program": "The DFT code and BoltzTraP2 26.3.1", "known_error": "In our only tests with gaps over 1 eV in r²SCAN, on three oxides and TiCoSb, whose gaps reach 2.2 eV, it fell short of all 14 measured coefficients, typically by a third."}, "notes": ["BoltzTraP2 interpolated the bands from 557 k-points that symmetry leaves distinct, and misses further points near the edges by about 1 meV.", "Each mass is that of one parabolic band with as many holes and the same conductivity or Seebeck coefficient.", "While one sign of carrier conducts, the coefficient depends on how the relaxation time changes with energy, and not on its length. The second set of values has scattering in proportion to the density of states, which in doped crystals missed measurements by more, nearly always falling short, and sometimes had the wrong sign.", "The highest power factor is sought among the dopings of 10¹⁷ to 10²¹ per cm³ that give the coefficient the carriers' own sign, and leave the Fermi level within 0.5 eV of the gap.", "Doping only moves the Fermi level in the static crystal's bands, which is crude at 10²¹ per cm³. Phonon drag and polarons are left out, and whether the crystal can be so doped or so heated isn't calculated.", "The remaining notes are on the crystal's structure and ground state.", "The gap in r²SCAN is typically 20 to 30% too narrow, by our tests."], "caution": "Some of these results are doubtful; see the notes after them.", "structure": {"cell": {"a": 13.624, "b": 3.507, "c": 5.061, "beta": 95.84}, "sites": [["Sc", "4i", 0.1331, 0, 0.5651], ["C", "2a", 0, 0, 0], ["C", "4i", 0.3287, 0, 0.9074], ["N", "4i", 0.0131, 0, 0.2424], ["N", "4i", 0.3087, 0, 0.6628], ["N", "4i", 0.3449, 0, 0.1455]], "relaxed_in": "r²SCAN", "starting_structure": "a calculated one from the Alexandria database"}, "values": {"net_doping_per_cm3": [1e+18, 1e+19, 1e+20, 1e+21], "seebeck_coefficient_microvolt_per_K": {"300 K": [592, 394, 203, 50], "600 K": [672, 474, 278, 103], "900 K": [725, 527, 330, 150]}, "seebeck_coefficient_with_scattering_by_density_of_states_microvolt_per_K": {"300 K": [544, 348, 163, 26], "600 K": [628, 430, 235, 55], "900 K": [674, 475, 278, 90]}, "seebeck_coefficient_by_axis_microvolt_per_K": {"best conducting": {"300 K": [592, 394, 203, 52], "600 K": [671, 473, 277, 98], "900 K": [717, 518, 321, 134]}, "second": {"300 K": [594, 396, 204, 43], "600 K": [669, 471, 275, 101], "900 K": [728, 530, 334, 159]}, "third": {"300 K": [590, 391, 195, 51], "600 K": [695, 497, 305, 193], "900 K": [820, 623, 430, 274]}}, "conductivity_over_relaxation_time_1e18_per_ohm_m_s": {"300 K": [0.02, 0.2, 1.9, 15], "600 K": [0.017, 0.17, 1.6, 13], "900 K": [0.014, 0.14, 1.4, 11]}, "conductivity_over_relaxation_time_by_axis_1e18_per_ohm_m_s": {"best conducting": {"300 K": [0.044, 0.44, 4.2, 34], "600 K": [0.037, 0.37, 3.6, 29], "900 K": [0.03, 0.3, 2.9, 24]}, "second": {"300 K": [0.014, 0.14, 1.3, 9.9], "600 K": [0.011, 0.11, 1.1, 8.7], "900 K": [0.0093, 0.093, 0.91, 7.6]}, "third": {"300 K": [0.0027, 0.027, 0.26, 1.6], "600 K": [0.0023, 0.023, 0.22, 2.0], "900 K": [0.0025, 0.025, 0.25, 2.7]}}, "fermi_level_below_the_valence_band_top_eV": {"300 K": [-0.12, -0.06, 0.01, 0.15], "600 K": [-0.29, -0.17, -0.04, 0.13], "900 K": [-0.49, -0.31, -0.12, 0.09]}, "conductivity_mass_in_electron_masses": {"300 K": [1.4, 1.4, 1.5, 1.9], "600 K": [1.7, 1.7, 1.7, 2.1], "900 K": [2.0, 2.0, 2.1, 2.5]}, "seebeck_mass_in_electron_masses": {"300 K": [2.1, 2.1, 2.1, 1.7], "600 K": [2.0, 2.0, 2.0, 1.9], "900 K": [2.0, 2.0, 2.0, 2.0]}, "highest_power_factor_over_relaxation_time_1e10_W_per_m_K2_s": {"300 K": 8.5, "600 K": 17, "900 K": 26}, "doping_at_that_power_factor_per_cm3": {"300 K": 2e+20, "600 K": 4e+20, "900 K": 8e+20}, "seebeck_coefficient_at_that_power_factor_microvolt_per_K": {"300 K": 156, "600 K": 169, "900 K": 163}, "gap_of_these_bands_eV": 2.06}, "ground_state": {"method": "r²SCAN", "program": "dft", "energy_above_hull_meV_per_atom": 66, "magnetic_order": "none"}, "notes_on_the_results": {"notes": ["The bands have a gap of 2.06 eV, against a gap of 2.06 eV without spin–orbit coupling.", "Within 0.3 eV of their top, the valence bands have maxima at the zone-boundary point k = (1, 0, 0) (one valley). Here k is in the reciprocal axes of the conventional cell. Valleys with a barrier of under 15 meV between them count as one.", "The values without an axis are for grains of all orientations side by side. In so low a symmetry the axes are the conductivity's principal ones, which are found anew at each doping and temperature. It can conduct under 5% as well along the third as it does at best, so the coefficient there is of little use.", "The remaining notes are on the crystal's structure and ground state.", "The crystal lies 66 meV per atom above another structure of this formula, one from the Materials Project in space group R-3c."]}, "run_times": {"this_property": ["r²SCAN+SOC single point with band energies, 3 runs (11 atoms, 80 k-points): from 11 s (bands at 104 k-points) to 19 s (bands at 236 k-points) on 16 vCPUs, summing to 45 s.", "BoltzTraP2, band interpolation and Boltzmann transport (11 atoms, 8 bands, 557 irreducible k-points): 7 s on 4 vCPUs (AMD EPYC).", "BoltzTraP2, band interpolation and search for valleys (11 atoms, 8 bands, 557 irreducible k-points): 5 s on 4 vCPUs (AMD EPYC).", "Together these used 13 vCPU-minutes."]}}